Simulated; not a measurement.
{"formula": "Ga4HCl6", "space_group": "Pmn2_1", "property": "band gap", "method": {"name": "HSE06, without phonons or spin–orbit coupling, but for the values that name the coupling", "program": "dft"}, "notes": ["HSE06's band edges were sought on its k-mesh, at points where the ground state's bands lie at or near their edges, and where its own levels pointed to a narrower gap. So a place that symmetry doesn't fix is usually taken from those bands, and is only rough.", "Coordinates of k are in the reciprocal axes of the conventional cell."], "structure": {"cell": {"a": 14.084, "b": 9.263, "c": 7.969}, "sites": [["Ga", "2a", 0, 0.015, 0], ["Ga", "2a", 0, 0.074, 0.2929], ["Ga", "2a", 0, 0.4299, 0.032], ["Ga", "2a", 0, 0.75, 0.6188], ["Ga", "4b", 0.227, 0.1749, 0.6888], ["Ga", "4b", 0.2264, 0.4044, 0.3006], ["H", "4b", 0.2197, 0.3338, 0.4755], ["Cl", "2a", 0, 0.1813, 0.7973], ["Cl", "2a", 0, 0.2983, 0.3872], ["Cl", "4b", 0.1247, 0.9709, 0.4261], ["Cl", "4b", 0.124, 0.8778, 0.9172], ["Cl", "4b", 0.1288, 0.5118, 0.7375], ["Cl", "4b", 0.1361, 0.601, 0.2663], ["Cl", "4b", 0.1914, 0.2587, 0.0888]], "relaxed_in": "r²SCAN+rVV10", "starting_structure": "a calculated one from the Materials Project"}, "values": {"band_gap_eV": 4.27, "gap_type": "indirect", "valence_top_at": "zone-boundary point k = (0.5, 0.5, 0.5)", "conduction_bottom_at": "near k = (0, 0.28, 0.21)", "least_direct_gap_eV": 4.36, "least_direct_gap_at": "near k = (0, 0.28, 0.29)", "band_gap_with_spin_orbit_eV": 4.25}, "ground_state": {"method": "r²SCAN+rVV10", "program": "dft", "energy_above_hull_meV_per_atom": 35, "band_gap_eV": 3.59, "magnetic_order": "none"}, "notes_on_the_results": {"notes": ["The gap with spin–orbit coupling is HSE06's, less the 0.02 eV that the coupling takes from the gap in r²SCAN on this structure."], "on_the_method": {"known_error": "In our tests on ten ionic halides to which it gave 4 to 6 eV, HSE06 was 1.1 to 2.6 eV narrower than the measured band gap."}}, "run_times": {"this_property": ["HSE06 single point with band energies (44 atoms, 4 k-points, bands at 8 k-points): 48 s on 32 vCPUs (AMD EPYC).", "r²SCAN single point (44 atoms, 12 k-points): 30 s on 4 vCPUs (AMD EPYC).", "r²SCAN single point (44 atoms, 36 k-points): 18 s on 16 vCPUs (AMD EPYC).", "r²SCAN single point with band energies, 2 runs (44 atoms, 12 k-points): 49 s (bands at 39 k-points) and 53 s (bands at 52 k-points) on 16 vCPUs (AMD EPYC).", "r²SCAN+SOC single point with band energies (44 atoms, 12 k-points, with a search for the band edges over many further k-points): 7.6 min on 16 vCPUs (AMD EPYC).", "Together these used 3.0 vCPU-hours.", "Of these, the runs added for a study of the band edges with spin–orbit coupling (methods run: r²SCAN, r²SCAN+SOC) used 2.6 vCPU-hours.", "A calculation may also rest on runs that weren't added for it."]}}